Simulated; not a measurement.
{"material": "amorphous Si₀.₈Ga₀.₂O₁.₉ on GaAs", "family": "amorphous insulators on silicon, germanium and other cubic channels", "design": {"channel": "GaAs", "host": "Si", "guest": "Ga", "share": 0.2, "nitrogen": 0}, "what": "band alignment of amorphous Si₀.₈Ga₀.₂O₁.₉ and GaAs(001), as the mean of 10 stacks", "method": "A stack is periodic, with two abrupt interfaces on GaAs(001), and has no native oxide, interlayer, hydrogen or fixed charge. Both of the channel's faces end in Ga. The insulator has just enough extra anions to take the electrons of the faces' cut bonds. The insulator was melted and quenched between the faces by the learned potential PET-MAD, with every mass set to 25 u, under restraints that keep the channel whole, its back bonds free of anions, the anions apart and the film unpolarised. Then r²SCAN relaxed it for up to about eight steps at one k-point, with the channel's inner planes held, and lined up the two sides by the potentials at their atoms. The insulator's edges are medians over 6 cells of the glass alone, which PET-MAD quenched and r²SCAN relaxed. They are from PBE0 with 1/ε∞ of exact exchange, in one snapshot of PET-MAD's zero-point and 300 K vibrations. The channel's edges are HSE06's at r²SCAN's lattice, with the valence edge raised as spin–orbit coupling raises r²SCAN's. The code is our DFT code, but for the channel's lattice and spin–orbit shift and the glass's ε∞, which are VASP's. The optical permittivity is from r²SCAN in VASP.", "check_against_measurements": {"summary": "This method failed its check, against internal photoemission from one group on 12 channels and photoemission from seven groups on silicon. Between channels, a change in the insulator's conduction edge over the channel's valence edge was 0.68 eV off (root mean square), where 0.5 was allowed and predicting no change gives 0.70. A change of insulator was 0.69 eV off for electrons, against 0.64, and 0.87 for holes, against 0.92. Without silica, both were about twice as far off as predicting no change. Against internal photoemission, the conduction edges of insulators other than silica lay 0.5 eV too low on silicon, on average, and 0.5 eV too high on germanium. Barriers for holes were 0.7 eV too high on average, and Al₂O₃'s and HfO₂'s on silicon 0.9 to 2.3 eV too high. Nine of the alloy channels weren't compared, SiGe among them. The channel's gap, which the barrier for electrons subtracts, is unchecked, as are the density, the permittivity and the bonds.", "properties": {}}, "caveats": ["The potential feels no long-range field, and it sets where the ions near the interface end up, and so the interface's dipole. Melting eight pairs again in r²SCAN moved their mean barriers by up to 0.7 eV, and the standard errors leave that out.", "A stack has a gap if r²SCAN gives it over 0.3 eV at its one k-point. The others are averaged in, and the mean is unsound if they are the majority.", "By our own rule, a cell is partly crystallised if its cations' strongest Bragg peak is over half a perfect crystal's. Glassy ones have 0.15 to 0.4 of it, and some lie between.", "The hybrid's gaps of these glasses can miss those of real films by about 2 eV either way. Silica's is 9.9 eV against a measured 8.9 (Afanas'ev and Stesmans, 2000)."], "percent_of_stacks_with_a_gap": 90.0, "channel_gap_ev": 1.231, "values": {"electron_barrier_ev": 2.78, "hole_barrier_ev": 4.208, "insulator_gap_ev": 8.22, "density_g_cm3": 2.54, "optical_permittivity": 2.227}, "standard_errors_of_sampling": {"electron_barrier_ev": 0.264, "hole_barrier_ev": 0.17, "insulator_gap_ev": 0.236, "density_g_cm3": 0.021, "optical_permittivity": 0.011}, "standard_deviation_between_stacks_ev": 0.493, "with_the_glass_edges_from": {"r2scan": {"electron_barrier_ev": 1.659, "hole_barrier_ev": 1.717}, "hse06": {"electron_barrier_ev": 2.003, "hole_barrier_ev": 2.586}, "dielectric_dependent_pbe0_at_rest": {"electron_barrier_ev": 3.107, "hole_barrier_ev": 4.371}}, "partly_crystallised_but_counted_with_the_rest": {"stacks": "0 of 10", "cells_of_the_glass": "0 of 6"}, "definitions": "The barrier for holes is the channel's valence edge less the insulator's, and that for electrons is the insulator's conduction edge less the channel's. By our own rule, the glass's valence edge passes over one filled level for every 20 anions, which in oxides usually puts it 0.2 to 0.7 eV under the highest, and with nitrogen can put it further. Its conduction edge passes over up to as many empty levels that are spread over fewer than ten atoms.", "run_times": ["r²SCAN and HSE06 on the channel's crystal in our DFT code (8 atoms): 46 s on 16 vCPUs (Intel Xeon).", "melt, quench and vibrations of the glass with PET-MAD, 6 runs (116 atoms): 928 to 2,333 s each on 4 vCPUs (AMD EPYC, Intel Xeon).", "r²SCAN relaxation of the glass in our DFT code, 6 runs (116 atoms): 116 to 770 s each on 16 vCPUs (AMD EPYC, Intel Xeon).", "levels of the glass in our DFT code, once with HSE06 and twice with dielectric-dependent PBE0, 6 runs (116 atoms): 387 to 1,150 s each on 16 vCPUs (AMD EPYC, Intel Xeon).", "melt and quench of the insulator on the channel with PET-MAD, 10 runs (245 atoms): 546 to 1,340 s each on 16 vCPUs (AMD EPYC, Intel Xeon).", "r²SCAN relaxation of the stack in our DFT code, 10 runs (245 atoms): 225 to 753 s each on 16 vCPUs (AMD EPYC, Intel Xeon)."]}